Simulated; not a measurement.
{"formula": "CsNaAl2Cl8", "space_group": "R-3", "property": "band gap", "method": {"name": "HSE06, without phonons or spin–orbit coupling, but for the values that name the coupling", "program": "dft"}, "values": {"band_gap_eV": 7.01, "gap_type": "direct", "valence_top_at": "Γ", "conduction_bottom_at": "Γ", "least_direct_gap_eV": 7.01, "band_gap_with_spin_orbit_eV": 6.98}, "structure": {"cell": {"a": 6.426, "c": 27.564}, "sites": [["Cs", "3a", 0, 0, 0], ["Na", "3b", 0, 0, 0.5], ["Al", "6c", 0, 0, 0.25], ["Cl", "6c", 0, 0, 0.3278], ["Cl", "18f", 0.0164, 0.3254, 0.7744]], "relaxed_in": "r²SCAN+rVV10", "starting_structure": "a calculated one from the Alexandria database"}, "ground_state": {"method": "r²SCAN+rVV10", "program": "dft", "energy_above_hull_meV_per_atom": 0, "band_gap_eV": 6.26, "magnetic_order": "none"}, "notes_on_the_results": {"notes": ["The gap with spin–orbit coupling is HSE06's, less the 0.03 eV that the coupling takes from the gap in r²SCAN on this structure."], "on_the_method": {"known_error": "In our tests on 19 halides to which it gave over 6 eV, HSE06 was 2 eV narrower than the measured gap on average."}}, "run_times": {"this_property": ["HSE06 single point with band energies (12 atoms, 25 k-points, bands at 4 k-points): 15 s on 16 vCPUs (AMD EPYC).", "r²SCAN single point, 2 runs (12 atoms): 11 s (32 k-points) and 14 s (196 k-points) on 4 vCPUs (Intel Xeon).", "r²SCAN single point with band energies, 2 runs (12 atoms, 32 k-points): 14 s (bands at 50 k-points) and 22 s (bands at 27 k-points) on 4 vCPUs.", "r²SCAN+SOC single point with band energies (12 atoms, 32 k-points, with a search for the band edges over many further k-points): 5 s on 16 vCPUs (AMD EPYC).", "Together these used 9.4 vCPU-minutes.", "Of these, the runs added for a study of the band edges with spin–orbit coupling (methods run: r²SCAN, r²SCAN+SOC) used 5.4 vCPU-minutes.", "A calculation may also rest on runs that weren't added for it."]}}